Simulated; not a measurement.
{"formula": "NpIr3B2", "space_group": "P6/mmm", "property": "magnetic ground state among collinear orders", "method": {"name": "r²SCAN", "program": "dft", "known_error": "On compounds of Ce, Yb and the actinides in our tests, it told rightly whether a magnet has a net moment or is an antiferromagnet in 29 of 41, and gave moments to 30 of 43 that have no magnetic order."}, "notes": ["The moments are spins alone, and a site's is that within a sphere whose radius is about 0.4 of its atom's shortest bond.", "The values with spin–orbit coupling rest on a further run, with no atom moved and the spins started along c. All the others leave it out. A small change in an actinide's spin doesn't show that the coupling matters little.", "The polarisation is averaged over about 0.1 eV.", "A partly filled 5f shell has several states in r²SCAN, and a calculation can end in one that is up to 0.1 eV per atom above the lowest, with another gap and another ranking of the magnetic orders. In our tests, r²SCAN's volumes for metals with moments on uranium, plutonium or americium ran from 6% too small to 15% too large.", "The moments on neptunium are the spins alone, without the orbital moment, which opposes the spin and is usually as large or larger. The real moments on neptunium, and their order, may be quite different, and in many such metals they vanish.", "DFT can miss strong correlation in the 5f bands of neptunium, so the real states at the Fermi level may be quite different.", "r²SCAN can give a metal moments that are too large, or that the real one lacks, and can choose the wrong order."], "caution": "Some of these results are doubtful; see the notes after them.", "structure": {"cell": {"a": 5.549, "c": 3.043}, "sites": [["Np", "1a", 0, 0, 0], ["Ir", "3g", 0.5, 0, 0.5], ["B", "2c", "1/3", "2/3", 0]], "relaxed_in": "r²SCAN", "starting_structure": "a calculated one, made by putting other elements into a structure from the Materials Project or the Crystallography Open Database and relaxing it with the learned potential PET-OMat"}, "values": {"magnetic_order": "ferromagnetic", "kind_of_order_is_decided_in_this_method": false, "net_moment_μB_per_formula_unit": 3.82, "magnetisation_T": 0.55, "site_moments_μB": {"Np": 3.64, "Ir": -0.03}, "spin_polarisation_at_fermi_level_percent": 16, "with_spin_orbit": {"sizes_of_spin_moments_μB": {"Np": 3.45}, "net_spin_moment_μB_per_formula_unit": 3.56}, "without_it_on_the_same_k_points": {"sizes_of_spin_moments_μB": {"Np": 3.63}, "net_spin_moment_μB_per_formula_unit": 3.78}, "list_of_orders_from_another_structure_or_filling": [{"order": "spins opposed in none of the Np–Np pairs at 3.11 Å and 2/3 at 5.48 Å", "energy_meV_per_magnetic_atom": -11.4}, {"order": "parallel spins", "energy_meV_per_magnetic_atom": 0}, {"order": "spins opposed in all of the Np–Np pairs at 3.11 Å and 2/3 at 5.48 Å", "energy_meV_per_magnetic_atom": 11.0}, {"order": "spins opposed in all of the Np–Np pairs at 3.11 Å and none at 5.48 Å", "energy_meV_per_magnetic_atom": 12.9}]}, "ground_state": {"method": "r²SCAN", "program": "dft", "energy_above_hull_meV_per_atom": 0}, "notes_on_the_results": {"notes": ["By their coarse meshes of k-points, the list's energies can be several meV off.", "The runs in the list of orders had another structure, spin state or filling of the orbitals than the ground state, so their energies don't measure the coupling of its spins.", "The magnetic order is undecided, since an order that lay near or below parallel spins in rougher runs has no final run on this structure. The values are for the lowest that has one.", "This is the lowest state found from six collinear starts. The list's distances and energies, per Np, are from rougher runs with fewer k-points, on the structure to which parallel spins first relaxed. With the two compared states relaxed and with the full k-points, the best other state (spins opposed in half of the pairs at 3.11 Å and 2/3 at 5.48 Å) lies 163 meV per Np higher. The list leaves out further states, from +15.3 up.", "Parallel spins gain 260 meV per Np by a distortion that changes the crystal's symmetry, to which an opposed order led. Much of that gain may come from another filling of the f orbitals, and not from the atoms' moves.", "A distortion to a lower symmetry shifts atoms by up to 0.02 Å, which is averaged out in the structure that is given.", "Another order, which lay 11.4 meV per Np below parallel spins in the rougher runs, has no final run on this state's structure. So their lead may be smaller."]}}